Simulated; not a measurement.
{"formula": "Ni12SiSb3", "space_group": "P4/mmm", "property": "electric field gradients and quadrupole couplings", "method": {"name": "r²SCAN", "program": "our DFT code", "known_error": "In our tests on 74 crystals, 83 quadrupole couplings of various elements lay typically 10% from the measured ones, and within 25% four times in five, though small ones can be far off."}, "notes": ["The gradients are for atoms at rest. Vzz is the tensor's principal value of largest size. A coupling is the size of eQVzz/h, for the isotope's tabulated quadrupole moment Q (Stone, IAEA, INDC(NDS)-0833, 2021). A site's number counts its element's sites in the structure's order.", "Spin–orbit coupling is left out, which can move the gradients at and beside Sb. In our tests it moved some heavy elements' by next to nothing, and Bi's in Bi₂Se₃ by over half."], "caution": "Some of these results are doubtful; see the notes after them.", "values": {"sites": {"Ni1": {"Vzz_1e21_V_per_m2": -5.67, "asymmetry": 0.0, "isotope": "61Ni", "quadrupole_coupling_size_MHz": 22.2, "highest_NQR_line_MHz": 11.1}, "Ni2": {"Vzz_1e21_V_per_m2": -5.75, "asymmetry": 0.0, "isotope": "61Ni", "quadrupole_coupling_size_MHz": 22.5, "highest_NQR_line_MHz": 11.3}, "Ni3": {"Vzz_1e21_V_per_m2": -5.62, "asymmetry": 0.0, "isotope": "61Ni", "quadrupole_coupling_size_MHz": 22.0, "highest_NQR_line_MHz": 11.0}, "Ni4": {"Vzz_1e21_V_per_m2": -5.32, "asymmetry": 0.09, "isotope": "61Ni", "quadrupole_coupling_size_MHz": 20.9, "highest_NQR_line_MHz": 10.4}, "Ni5": {"Vzz_1e21_V_per_m2": -5.62, "asymmetry": 0.1, "isotope": "61Ni", "quadrupole_coupling_size_MHz": 22.0, "highest_NQR_line_MHz": 11.0}, "Si": {"Vzz_1e21_V_per_m2": -0.63, "asymmetry": 0.0}, "Sb1": {"Vzz_1e21_V_per_m2": 0.37, "asymmetry": 0.0, "Vzz_axis": "along c", "isotope": "121Sb", "quadrupole_coupling_size_MHz": 4.84, "highest_NQR_line_MHz": 1.45}, "Sb2": {"Vzz_1e21_V_per_m2": 2.59, "asymmetry": 0.0, "Vzz_axis": "along c", "isotope": "121Sb", "quadrupole_coupling_size_MHz": 34.1, "highest_NQR_line_MHz": 10.2}}}, "structure": {"cell": {"a": 3.646, "c": 14.479}, "sites": [["Ni", "1a", 0, 0, 0], ["Ni", "1b", 0, 0, 0.5], ["Ni", "2g", 0, 0, 0.2421], ["Ni", "4i", 0, 0.5, 0.1117], ["Ni", "4i", 0, 0.5, 0.3712], ["Si", "1c", 0.5, 0.5, 0], ["Sb", "1d", 0.5, 0.5, 0.5], ["Sb", "2h", 0.5, 0.5, 0.2417]], "relaxed_in": "r²SCAN", "starting_structure": "a calculated one from the Alexandria database"}, "ground_state": {"method": "r²SCAN", "program": "our DFT code", "energy_above_hull_meV_per_atom": 41, "magnetic_order": "none"}, "notes_on_the_results": {"notes": ["At Sb1, a coarser mesh of k-points changes the gradient by 7%.", "By Löwdin's projections, Sb1's p orbital along the axis of Vzz holds 1.21 electrons, and the two across it 1.20 each on average; Sb2's p orbital along the axis of Vzz holds 1.18 electrons, and the two across it 1.20 each on average. These counts move charge from anions to cations, so they compare only between sites with like neighbours, and to about 0.03 electron. In our tests an imbalance of under 0.2 electron followed the gradient poorly.", "The gradient at Ni1, Ni2, Ni3, Ni4 and Ni5 is less sure than the known error says. In our repeats of gradients over 0.3 × 10²¹ V/m² that passed our other checks, our DFT code's and VASP's sizes differed by over a quarter at 17 of 48 sites of Ni and 12 of 44 of Ir, against 4% of all others.", "At Ni1, Ni2, Ni3, Ni4, Ni5 and Si, a coarser mesh of k-points may change the gradient by up to a quarter, or by 0.04 × 10²¹ V/m² where it is small."]}, "run_times": {"this_property": ["Our DFT code, r²SCAN single point with electric field gradients (16 atoms, 972 k-points): 35 s on 16 vCPUs (Intel Xeon).", "Our DFT code, r²SCAN single point with electric field gradients (16 atoms, 484 k-points): 78 s on 4 vCPUs (Intel Xeon).", "Our DFT code, r²SCAN single point (16 atoms, 1,176 k-points): 65 s on 16 vCPUs (Intel Xeon).", "Together these used 32 vCPU-minutes."]}}